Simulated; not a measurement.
{"formula": "RbTl3Br4", "space_group": "Cmmm", "property": "orbital make-up of the electronic states", "method": {"name": "r²SCAN+rVV10, with Löwdin's projections of the states", "program": "our DFT code", "known_error": "In our tests on 61 crystals, our DFT code and VASP agreed within 0.05 eV on a centre and 1 point on a share nine times in ten, but another choice of orbitals often changes a share by 10 to 60% of itself, and typically moves a centre by 0.1 eV, or by 0.3 for an early metal's d and 0.7 for a metal's p."}, "notes": ["Our DFT code projects the states on free atoms' orbitals, made orthogonal by Löwdin's method, and our own script averages over energy, so counts and shares are approximate.", "A shell's centre is the mean energy of the middle 80% of its filled states, over all its element's atoms, and its marks are the means around their 10% and 90% points. Its count includes its share of the bonds, so a formally empty shell has one too.", "Energies are from the valence-band top, and states are counted down to −17 eV. A shell may have gaps between its marks, so its centre is a mean and needn't be a level. Weight in a distant band can pull a mark far out, and the centre too.", "The shares of the highest filled and the lowest empty state are means over any states that are degenerate with them. Those within 0.3 eV can differ, since a flatter band nearby can outweigh that state.", "The rest of the states lies in shells that aren't named, such as most elements' outer s, or in no orbital, as between the atoms. Most metals' empty p shells aren't projected on, so their neighbours' counts and shares take in part of that weight.", "These states are calculated without spin–orbit coupling, which would split Br 4p, Rb 4p and Tl 6p.", "The remaining notes are on the crystal's structure and ground state.", "Without spin–orbit coupling, the gap in r²SCAN+rVV10 of a halide of Tl or Pb is typically about 10% too narrow.", "With spin–orbit coupling a gap in r²SCAN+rVV10 is usually too narrow, so it needn't be nearer the real one than the gap without."], "values": {"filled_shells": {"Rb 4p": {"electrons_per_atom": 6.0, "centre_eV": -9.98, "lower_mark_eV": -10.0, "upper_mark_eV": -9.9}, "Tl 6s": {"electrons_per_atom": 2.0, "centre_eV": -3.85, "lower_mark_eV": -5.0, "upper_mark_eV": -0.7}, "Tl 6p": {"electrons_per_atom": 0.8, "centre_eV": null, "lower_mark_eV": null, "upper_mark_eV": -1.6}, "Br 4p": {"electrons_per_atom": 5.5, "centre_eV": -1.89, "lower_mark_eV": -3.3, "upper_mark_eV": -0.8}}, "shares_within_0.3_eV_of_the_valence_band_top_percent": {"Br 4p": 63, "Tl 6s": 33, "Tl 6p": 3, "the rest": 1}, "shares_within_0.3_eV_of_the_conduction_band_bottom_percent": {"Tl 6p": 83, "Br 4p": 3, "Tl 6s": 1, "the rest": 14}, "shares_of_the_highest_filled_state_percent": {"Br 4p": 64, "Tl 6s": 35, "the rest": 1}, "shares_of_the_lowest_empty_state_percent": {"Tl 6p": 85, "Br 4p": 1, "the rest": 14}}, "structure": {"cell": {"a": 9.423, "b": 13.319, "c": 4.71}, "sites": [["Rb", "2a", 0, 0, 0], ["Tl", "2b", 0.5, 0, 0], ["Tl", "4f", 0.25, 0.25, 0.5], ["Br", "4h", 0.2542, 0, 0.5], ["Br", "4i", 0, 0.2518, 0]], "relaxed_in": "r²SCAN+rVV10", "starting_structure": "a calculated one from the Alexandria database"}, "ground_state": {"method": "r²SCAN+rVV10", "program": "our DFT code", "energy_above_hull_meV_per_atom": 29, "magnetic_order": "none"}, "notes_on_the_results": {"notes": ["Part of Tl 6p lies far down, among the s bands, which pull its lower mark down to −14.2 eV, and can pull its centre too, which comes out at −4.01 eV, so neither is given as a value.", "The highest energy at which Rb 4p holds most of the states is −9.89 eV, and the next band begins 4.60 eV above that."]}, "run_times": {"this_property": ["Our DFT code, r²SCAN+rVV10 single point with density of states (8 atoms, 96 k-points, 768-point k-mesh for the density of states): 22 s on 16 vCPUs (Intel Xeon)."]}}